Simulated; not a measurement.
{"formula": "BaIn2Te4", "space_group": "I422", "property": "spin–orbit splittings at the band edges", "method": {"name": "r²SCAN with spin–orbit coupling", "program": "dft", "known_error": "In our tests on 11 semiconductors with no atom heavier than tellurium, r²SCAN's split-off energies were typically 5% under the measured ones (in Carrier and Wei, arXiv:cond-mat/0403409), while its gaps are usually too narrow, and its spin splittings have had only one test against measurement (Sakano et al., arXiv:1205.3005)."}, "notes": ["The bands, and so the gap, were made self-consistent with spin–orbit coupling, with no atom moved.", "Coordinates of k are in the reciprocal axes of the conventional cell.", "The remaining notes are on the crystal's structure and ground state.", "Without spin–orbit coupling, a narrow gap in r²SCAN+rVV10 of a compound of Sb, Te, Hg or Tl can be too wide as well as too narrow.", "With spin–orbit coupling a gap in r²SCAN+rVV10 is usually too narrow, so it needn't be nearer the real one than the gap without."], "values": {"r²SCAN_gap_without_the_coupling_eV": 1.19, "r²SCAN_gap_with_the_coupling_eV": 0.98, "valence_top_at": "Γ", "conduction_bottom_at": "zone-boundary point k = (1, 0, 0)", "valence_spin_splitting_meV": 0, "valence_spin_splitting_coefficient_α_eV_Å": 0.08, "conduction_spin_splitting_meV": 0, "conduction_spin_splitting_coefficient_α_eV_Å": "under 0.05"}, "structure": {"cell": {"a": 8.57, "c": 7.121}, "sites": [["Ba", "2a", 0, 0, 0], ["In", "4c", 0, 0.5, 0], ["Te", "8j", 0.32, 0.82, 0.25]], "relaxed_in": "r²SCAN+rVV10", "starting_structure": "a calculated one from the Materials Project"}, "ground_state": {"method": "r²SCAN+rVV10", "program": "dft", "energy_above_hull_meV_per_atom": 12, "magnetic_order": "none"}, "notes_on_the_results": {"notes": ["Without the coupling, the valence edge at Γ has three levels within 144 meV. With it, the second pair of levels there lies 97 meV lower than the first, and the third 744 meV lower. The closest fit to one threefold level has a split-off energy of 686 meV. That doesn't count as a value, since without the coupling another level lies 427 meV lower, and the coupling here may be strong enough to mingle the two.", "Without the coupling, the conduction edge isn't a threefold level that lies clear of the other bands, so it gets no split-off energy.", "Spins at the valence edge: the band's two branches lie within 1 meV of each other. Near Γ they part by 2αk, with a linear coefficient α of 0.08 eV Å along [0 0 1] and 0.05 across it. The spins point towards the point or away from it, in a radial pattern. Their component along any one axis makes up at most 35% of their squared length, with each direction of k weighted by its splitting squared. Rashba's pattern makes up 0% of the spins' squared length, with the same weights.", "Spins at the conduction edge: the band's two branches lie within 1 meV of each other. Near the zone-boundary point k = (1, 0, 0) they have no splitting that is linear in k, or one with a coefficient under 0.05 eV Å. The fit gives about 0.048, which is too small to be resolved here.", "The remaining notes are on the crystal's structure and ground state.", "The crystal lies 12 meV per atom above another structure of this formula, one from the Materials Project in space group Cccm."]}, "run_times": {"this_property": ["r²SCAN single point, 2 runs (7 atoms): 5 s (32 k-points) and 9 s (144 k-points) on 4 vCPUs (AMD EPYC).", "r²SCAN single point with band energies, 2 runs (7 atoms, 32 k-points): 7 s (bands at 6 k-points) and 13 s (bands at 36 k-points) on 4 vCPUs (AMD EPYC).", "r²SCAN+SOC single point with band energies (7 atoms, 32 k-points, with a search for the band edges over many further k-points): 21 s on 16 vCPUs (AMD EPYC).", "Together these used 7.9 vCPU-minutes."]}}